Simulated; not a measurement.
{"formula": "Na6BaBr8", "space_group": "Fm-3m", "property": "effective masses", "method": {"name": "r²SCAN+rVV10 without spin–orbit coupling or phonons, as the bare bands' conductivity masses, averaged over each edge's carriers at 300 K", "program": "The DFT code and BoltzTraP2 26.3.1", "known_error": "We have no test on bands as narrow as its holes', whose masses depend strongly on the functional, and whose real carriers often hop as small polarons, while in our tests the electrons' masses of 12 semiconductors were 8% off HSE06's."}, "notes": ["The distance to the next band is the least at one k-point, among the states within 0.1 eV of the edge.", "Spin–orbit coupling splits a degenerate valence top, and in our tests on nine cubic crystals made the holes' density-of-states mass 1.8 times lighter.", "The remaining notes are on the crystal's structure and ground state.", "The gap of a halide in r²SCAN+rVV10 is typically 25 to 35% too narrow, by our tests."], "structure": {"cell": {"a": 11.992}, "sites": [["Na", "24d", 0, 0.25, 0.25], ["Ba", "4a", 0, 0, 0], ["Br", "8c", 0.25, 0.25, 0.25], ["Br", "24e", 0.2613, 0, 0]], "relaxed_in": "r²SCAN+rVV10", "starting_structure": "a calculated one from the Alexandria database"}, "values": {"electron_mass_mₑ": 0.34, "electron_density_of_states_mass_mₑ": 0.34, "effective_density_of_conduction_states_at_300_K_per_cm3": 4.9e+18, "conduction_bottom_at": "Γ", "distance_to_the_next_conduction_band_eV": 0.92, "hole_mass_mₑ": 3.6, "hole_density_of_states_mass_mₑ": 13, "effective_density_of_valence_states_at_300_K_per_cm3": 1.1e+21, "valence_top_at": "Γ", "distance_to_the_next_valence_band_eV": 0.0}, "ground_state": {"method": "r²SCAN+rVV10", "program": "dft", "energy_above_hull_meV_per_atom": 66, "magnetic_order": "none"}, "notes_on_the_results": {"notes": ["Three bands meet at the valence top, to within 5 meV."]}, "run_times": {"this_property": ["r²SCAN+rVV10 single point with band energies, 3 runs (15 atoms, 3×3×3 k-mesh): from 11 s (bands at 10 k-points) to 16 s (bands at 14 k-points) on 4 vCPUs (Intel Xeon), summing to 38 s.", "r²SCAN+rVV10 single point with band energies, 4 runs (15 atoms, 3×3×3 k-mesh): from 6 s (bands at 139 k-points) to 40 s (bands at 320 k-points) on 16 vCPUs (Intel Xeon), summing to 74 s.", "BoltzTraP2, band interpolation and Boltzmann transport (15 atoms, 12 bands, 200 irreducible k-points): 8 s on 4 vCPUs (AMD EPYC).", "Together these used 23 vCPU-minutes."]}}